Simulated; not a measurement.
{"formula": "NiHfBr6", "space_group": "P-31c", "property": "magnetic ground state among collinear orders", "method": {"name": "r²SCAN+U+rVV10 (U = 2.4 eV on Ni)", "program": "dft", "known_error": "On oxides and halides with a U in our tests, it told rightly whether a magnet has a net moment or is an antiferromagnet in 158 of 184, missed measured ordered moments by 0.3 μB on average, and gave an order to 10 of 11 that really have none. Its competing phases and elements may have used any of our builds. Put on one zero, their energies agreed within 0.13 meV per atom in nine of ten, but about one magnetic run in fifty ended in another state."}, "notes": ["The moments are spins alone, and a site's is that within a sphere whose radius is about 0.4 of its atom's shortest bond.", "The values with spin–orbit coupling rest on a further run, with no atom moved and the spins started along c. All the others leave it out.", "In our tests on five chlorides and bromides, the gap in r²SCAN with a U was up to 1.5 eV too narrow.", "With spin–orbit coupling a gap in r²SCAN+U+rVV10 is usually too narrow, so it needn't be nearer the real one than the gap without."], "caution": "Some of these results are doubtful; see the notes after them.", "values": {"magnetic_order": "antiferromagnetic", "kind_of_order_is_decided_in_this_method": true, "net_moment_μB_per_formula_unit": 0.0, "site_moments_μB": {"Ni": [1.63, -1.63], "Br": [0.05, -0.05]}, "with_spin_orbit": {"sizes_of_spin_moments_μB": {"Ni": 1.63}}, "without_it_on_the_same_k_points": {"sizes_of_spin_moments_μB": {"Ni": 1.63}}, "list_of_orders": [{"order": "the ground state's order (spins opposed in all of the Ni–Ni pairs at 6.22 Å and none at 6.49 Å)", "energy_meV_per_magnetic_atom": -1.6}, {"order": "spins opposed in half of the Ni–Ni pairs at 6.22 Å and none at 6.49 Å", "energy_meV_per_magnetic_atom": -0.8}, {"order": "spins opposed in none of the Ni–Ni pairs at 6.22 Å and 2/3 at 6.49 Å", "energy_meV_per_magnetic_atom": -0.7}, {"order": "spins opposed in half of the Ni–Ni pairs at 6.22 Å and 2/3 at 6.49 Å", "energy_meV_per_magnetic_atom": -0.4}, {"order": "parallel spins", "energy_meV_per_magnetic_atom": 0}]}, "structure": {"cell": {"a": 6.492, "c": 12.44}, "sites": [["Ni", "2a", 0, 0, 0.25], ["Hf", "2c", "1/3", "2/3", 0.25], ["Br", "12i", 0.0135, 0.3284, 0.13]], "relaxed_in": "r²SCAN+U+rVV10 (U = 2.4 eV on Ni)", "starting_structure": "a calculated one, made by putting other elements into a structure from the Materials Project or the Crystallography Open Database and relaxing it with the learned potential PET-OMat"}, "ground_state": {"method": "r²SCAN+U+rVV10", "program": "dft", "energy_above_hull_meV_per_atom": 0}, "notes_on_the_results": {"notes": ["By their coarse meshes of k-points, the list's energies can be several meV off.", "Spins are opposed in all of the Ni–Ni pairs at 6.22 Å and in none at 6.49 Å. The spins form alternating (001) layers, 6.2 Å apart. With its spins parallel, the net moment is 2.00 μB per formula unit, which counts the spin outside the spheres too.", "This is the lowest state found from 12 collinear starts. The list's distances and energies, per Ni, are from rougher runs with fewer k-points, on the structure relaxed from parallel spins. With the full k-points, and relaxed only where that promised a gain, this state lies 1.6 meV per Ni below parallel spins. Relaxing this order promised next to no gain, so its structure is the one to which the parallel start relaxed. The list leaves out further states, from −0.1 up."]}}